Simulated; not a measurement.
{"formula": "Ca3Al3N5", "space_group": "P-1", "property": "relaxed structure and formation energy", "method": {"name": "r²SCAN", "program": "dft", "known_error": "On compounds other than oxides and halides in our tests, it missed measured formation enthalpies by 0.06 eV per atom and volumes by 1.6% on average. Its competing phases and elements may have used any of our builds. Put on one zero, their energies agreed within 0.13 meV per atom in nine of ten, but about one magnetic run in fifty ended in another state."}, "notes": ["A learned potential took the relaxation's first steps, and DFT finished it. No distortion of lower symmetry was looked for, except any that an order of spins or orbitals brings, so the crystal may be unstable against one.", "The hull is built from a list of measured and predicted phases of these elements, in the same method. Most of those were relaxed by a learned potential and then loosely by DFT, which in a few left the potential's cell as it was.", "A label such as Ca1 counts that element's sites, in the structure's order.", "The formation energy is relative to fcc Ca, fcc Al and N₂ molecules.", "Our list of phases has no other structure of this formula, so none was compared.", "The relaxed crystal is itself among the listed phases, one from the Materials Project.", "The gap in r²SCAN is typically 20 to 30% too narrow, by our tests."], "values": {"formation_energy_eV_per_atom": -1.398, "energy_above_hull_meV_per_atom": 0, "cohesive_energy_eV_per_atom": 5.12, "band_gap_eV": 3.18, "gap_is_direct": false, "least_direct_gap_eV": 3.31, "density_g_per_cm3": 3.1, "volume_Å3_per_atom": 13.2, "magnetic_order": "none", "dimensions_of_bonding": 3, "is_polar": false, "nearest_neighbours_Å": {"Al–N": 1.85, "Ca–N": 2.32}, "neighbours": {"Ca1": "6 N at 2.36 to 2.91 Å [1 more N at 3.43 Å]", "Ca2": "6 N at 2.36 to 2.92 Å and 4 Al at 2.90 to 3.06 Å [1 more N at 3.30 Å]", "Ca3": "4 N at 2.32 to 2.58 Å [CaN₄, with angles of 75 to 133°; 2 more N at 3.10 to 3.14 Å]", "Al1": "4 N at 1.88 to 1.91 Å and 2 Al at 2.54 and 2.56 Å [AlN₄ tetrahedron, angles 95 to 121°]", "Al2 and Al3": "4 N at 1.85 to 1.93 Å and 1 Al at 2.51 to 2.54 Å [AlN₄ tetrahedron, angles 94 to 118°]", "N1 and N5": "3 Al at 1.87 to 1.91 Å and 3 Ca at 2.52 to 2.92 Å", "N2": "2 Al at 1.85 Å (130° apart) and 3 Ca (1 at 2.36, 1 at 2.52 and 1 at 2.87 Å)", "N3": "2 Al at 1.90 and 1.93 Å (82° apart) and 4 Ca at 2.36 to 2.61 Å", "N4": "2 Al at 1.88 and 1.92 Å (84° apart) and 3 Ca (1 at 2.32, 1 at 2.43 and 1 at 2.58 Å)"}, "shortest_distances_of_other_pairs_Å": {"Ca–Ca": 3.14}, "lowest_mixture_of_other_formulas": [{"formula": "Ca3Al2N4", "space_group": "P2_12_12_1", "share_of_atoms": 0.818, "formation_energy_eV_per_atom": -1.339, "structure_is_from": "the Materials Project"}, {"formula": "AlN", "space_group": "P6_3mc", "share_of_atoms": 0.182, "formation_energy_eV_per_atom": -1.631, "structure_is_from": "the Materials Project"}], "energy_above_that_mixture_meV_per_atom": -6}, "structure": {"cell": {"a": 5.626, "b": 6.91, "c": 8.286, "alpha": 108.28, "beta": 104.55, "gamma": 95.87}, "sites": [["Ca", "2i", 0.163, 0.1416, 0.2009], ["Ca", "2i", 0.1664, 0.3619, 0.8833], ["Ca", "2i", 0.3107, 0.9234, 0.6066], ["Al", "2i", 0.2057, 0.4532, 0.571], ["Al", "2i", 0.3746, 0.6231, 0.2898], ["Al", "2i", 0.4062, 0.8143, 0.9693], ["N", "2i", 0.113, 0.563, 0.3859], ["N", "2i", 0.2472, 0.7237, 0.1097], ["N", "2i", 0.2628, 0.022, 0.8978], ["N", "2i", 0.3365, 0.2094, 0.517], ["N", "2i", 0.4646, 0.6037, 0.7852]], "relaxed_in": "r²SCAN", "before_relaxation": {"source": "a calculated one from the Materials Project", "space_group": "P-1", "cell": {"a": 5.628, "b": 6.922, "c": 8.293, "alpha": 108.31, "beta": 104.48, "gamma": 95.82}, "sites": [["Ca", "2i", 0.163, 0.142, 0.2011], ["Ca", "2i", 0.1673, 0.3623, 0.8833], ["Ca", "2i", 0.3107, 0.9235, 0.6064], ["Al", "2i", 0.2058, 0.4539, 0.5714], ["Al", "2i", 0.3746, 0.6224, 0.2897], ["Al", "2i", 0.4064, 0.8146, 0.9696], ["N", "2i", 0.1132, 0.5623, 0.3858], ["N", "2i", 0.2485, 0.7242, 0.1105], ["N", "2i", 0.2634, 0.0221, 0.8983], ["N", "2i", 0.337, 0.2107, 0.5176], ["N", "2i", 0.464, 0.6039, 0.7854]]}}, "notes_on_the_results": {"notes": ["Through its 6 N, Ca1 shares edges with 3 Ca and 4 Al, and corners with 8 Ca (Ca–N–Ca 78 to 173°) and 6 Al. Through its 6 N, Ca2 shares edges with 4 Ca and 5 Al, and corners with 5 Ca (Ca–N–Ca 91 to 161°) and 5 Al. Through its 4 N, Ca3 shares edges with 1 Ca and 1 Al, and corners with 7 Ca (Ca–N–Ca 78 to 173°) and 7 Al. Through its 4 N, Al1 shares edges with 2 Ca and 2 Al, and corners with 8 Ca and 3 Al (Al–N–Al 115 to 160°). Through its 4 N, Al2 shares edges with 4 Ca and 1 Al, and corners with 4 Ca and 4 Al (Al–N–Al 115 to 160°). Through its 4 N, Al3 shares edges with 4 Ca and 1 Al, and corners with 6 Ca and 3 Al (Al–N–Al 121 to 150°).", "No moments survive from a start with parallel spins.", "The band gap is indirect, from a point near k = (0.46, 0.38, −0.58) to Γ. The least direct gap lies at Γ. Here k is in the reciprocal axes of the conventional cell."]}, "run_times": {"relaxation_and_ground_state": ["The learned potential PET-MAD, first guess at the structure, which DFT may not use (22 atoms): 12 s on 4 vCPUs (AMD EPYC).", "r²SCAN single point (22 atoms, 36 k-points, spin-polarised): 17 s on 4 vCPUs (AMD EPYC 9R45).", "r²SCAN single point (22 atoms, 175 k-points): 14 s on 16 vCPUs (AMD EPYC).", "r²SCAN relaxation (22 atoms, 36 k-points, 5 steps): 63 s on 4 vCPUs (Intel Xeon).", "r²SCAN single point with band energies (22 atoms, 36 k-points, bands at 155 k-points): 12 s on 16 vCPUs (AMD EPYC).", "r²SCAN single point with band energies, 2 runs (22 atoms, 36 k-points): 19 s (bands at 15 k-points) and 42 s (bands at 30 k-points) on 4 vCPUs.", "Together these used 17 vCPU-minutes."]}}